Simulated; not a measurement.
{"formula": "NdCr2Si2", "space_group": "I4/mmm", "property": "plasma frequency and Fermi velocity", "method": {"name": "r²SCAN", "program": "Our DFT code and BoltzTraP2 26.3.1", "known_error": "In our tests on 28 metals, its plasma frequencies missed the measured ones by 13% in the median and were mostly too high, most of all in the magnets Fe and FeSn, at 1.7 and 2.6 times the measured."}, "notes": ["BoltzTraP2 interpolated the bands from 210 irreducible k-points. The sums over the Fermi surface are at 300 K, without spin–orbit coupling. The plasma frequency is Drude's, unscreened. All electrons are taken to have one mean free path λ, which isn't calculated. Correlations that make electrons heavier are left out.", "These are the figures of the magnetic order that is given, and can change much with that order.", "The remaining notes are on the crystal's structure and ground state.", "Nd is calculated as trivalent, with its 4f electrons held in the core, so their moment and levels are left out. Its PAW file is pslibrary's, regenerated with an added f projector that was set by agreement with VASP.", "r²SCAN can give a metal moments that are too large, or that the real one lacks, and can choose the wrong order.", "r²SCAN's large moments on Cr made several metals' volumes over 5% too large in our tests."], "structure": {"cell": {"a": 4.082, "c": 10.768}, "sites": [["Nd", "2a", 0, 0, 0], ["Cr", "4d", 0, 0.5, 0.25], ["Si", "4e", 0, 0, 0.3865]], "relaxed_in": "r²SCAN", "starting_structure": "a calculated one from the Materials Project"}, "values": {"plasma_frequency_eV": 3.03, "rms_fermi_velocity_1e5_m_per_s": 3.76, "resistivity_times_mean_free_path_1e-16_ohm_m2": 21.8, "lowest_plasma_frequency_eV": 2.6, "highest_plasma_frequency_eV": 3.22, "resistivity_times_mean_free_path_along_best_axis_1e-16_ohm_m2": 20.0, "resistivity_times_mean_free_path_along_worst_axis_1e-16_ohm_m2": 26.7}, "ground_state": {"method": "r²SCAN", "program": "our DFT code", "energy_above_hull_meV_per_atom": 0, "magnetic_order_without_4f_moments": "antiferromagnetic"}, "notes_on_the_results": {"notes": ["The plasma frequency is 3.22 eV in the ab plane and 2.60 along c, with a root mean square of 3.03. On their own k-mesh, these sums have 0.45 states per eV and atom at the Fermi level.", "The resistivity times λ is 20.0 × 10⁻¹⁶ Ω m² in the ab plane and 26.7 along c, with a harmonic mean of 21.8."]}, "run_times": {"this_property": ["Our DFT code, r²SCAN single point with band energies (5 atoms, 972 k-points, bands at 89 k-points, spin-polarised): 26 s on 4 vCPUs (AMD EPYC).", "Our DFT code, r²SCAN single point with band energies, 2 runs (5 atoms, 972 k-points, spin-polarised): 14 s (bands at 210 k-points) and 22 s (bands at 320 k-points) on 16 vCPUs (AMD EPYC).", "BoltzTraP2, band interpolation and Boltzmann transport, 2 runs (5 atoms, 4 bands): 3 s (89 irreducible k-points) and 4 s (210 irreducible k-points) on 4 vCPUs (Intel Xeon).", "Together these used 12 vCPU-minutes."]}}